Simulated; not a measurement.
{"formula": "InSiS3", "space_group": "P-31m", "property": "dielectric response", "method": {"name": "r²SCAN perturbation theory for the field, and r²SCAN+rVV10 finite displacements for the vibrations, at 0 K", "program": "dft", "known_error": "In our tests against measurements, in r²SCAN, electronic permittivities of main-group and closed-shell compounds were typically 4% too high (65 crystals), and static ones under 20 were 4% off (85, mostly measured at room temperature)."}, "notes": ["The indices and the reflectance, at normal incidence, hold well below the gap and above the vibrations, and the polarisability is by Clausius and Mossotti's relation. A single permittivity is a mean over directions, and the single index and the reflectance follow from the mean electronic permittivity. The principal indices are listed lowest first, and the birefringence is their spread.", "Tensors have x along a and y in the plane of a and b, and a Born tensor is that of the atom at its site's listed position, with a row for each direction of the field.", "The listed frequencies are harmonic, at Γ and transverse, with each degenerate set given once. Stability away from Γ wasn't calculated.", "The remaining notes are on the crystal's structure and ground state.", "The gap in r²SCAN+rVV10 is typically 20 to 30% too narrow, by our tests."], "structure": {"cell": {"a": 6.209, "c": 6.546}, "sites": [["In", "2c", "1/3", "2/3", 0], ["Si", "2e", 0, 0, 0.1721], ["S", "6k", 0.3324, 0, 0.2568]], "relaxed_in": "r²SCAN+rVV10", "starting_structure": "a calculated one from the Alexandria database"}, "values": {"static_permittivity": 11.4, "electronic_permittivity": 6.25, "ionic_permittivity": 5.11, "refractive_index": 2.5, "principal_refractive_indices": [2.166, 2.651, 2.651], "birefringence": 0.485, "reflectance_below_the_gap": 0.184, "electronic_polarisability_Å3_per_formula_unit": 16.6, "static_permittivity_tensor": [[14.4, 0, 0], [0, 14.4, 0], [0, 0, 5.3]], "electronic_permittivity_tensor": [[7.03, 0, 0], [0, 7.03, 0], [0, 0, 4.69]], "born_charges_e": [{"site": "In", "mean": 3.3, "tensor": [[3.99, 0, 0], [0, 3.99, 0], [0, 0, 1.91]]}, {"site": "Si", "mean": 2.05, "tensor": [[2.75, 0, 0], [0, 2.75, 0], [0, 0, 0.65]]}, {"site": "S", "mean": -1.78, "tensor": [[-2.75, 0, 0.24], [0, -1.74, 0], [0.21, 0, -0.85]]}], "infrared_active_frequencies_cm-1": [134, 142, 204, 254, 299, 413, 515], "permittivity_that_each_adds": [2.73, 0.02, 1.44, 0.15, 0.16, 0.02, 0.58], "other_optical_frequencies_cm-1": [58, 110, 154, 220, 221, 231, 263, 269, 360, 508, 589], "highest_polar_longitudinal_frequency_cm-1": 549}, "ground_state": {"method": "r²SCAN+rVV10", "program": "dft", "energy_above_hull_meV_per_atom": 0, "magnetic_order": "none"}, "notes_on_the_results": {"notes": ["Of the 5.11 that the ions add to the mean permittivity, 2.73 comes from the vibration at 134 cm⁻¹ (kinetic energy 46% In, 38% S and 16% Si), 1.44 from that at 204 cm⁻¹ (92% S) and 0.58 from that at 515 cm⁻¹ (62% Si and 38% S). The polar vibrations' mean frequency, weighted by what each adds and taken over inverse squares, is 162 cm⁻¹.", "The lowest optical vibration's kinetic energy is 86% In and 14% S, and the highest one's 91% Si.", "The structure's symmetry forbids piezoelectricity."]}, "run_times": {"this_property": ["r²SCAN+rVV10 finite-difference Γ-point phonons with their ground state (10 atoms, 81 k-points): 23 s on 16 vCPUs (AMD EPYC).", "r²SCAN DFPT permittivity and Born charges with their ground state (10 atoms, 81 k-points, further k-points of its own for the field's response): 2.6 min on 4 vCPUs (AMD EPYC 7R43).", "Together these used 16 vCPU-minutes."]}}